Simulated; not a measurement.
{"formula": "Rb5LiO2Se", "space_group": "P4/mmm", "property": "relaxed structure and formation energy", "method": {"name": "r²SCAN+rVV10", "program": "dft"}, "notes": ["A learned potential took the relaxation's first steps, and DFT finished it. No distortion of lower symmetry was looked for, except any that an order of spins or orbitals brings, so the crystal may be unstable against one.", "The hull is built from a list of measured and predicted phases of these elements, in the same method. Most of those were relaxed by a learned potential and then loosely by DFT, which in a few left the potential's cell as it was.", "A label such as Rb1 counts that element's sites, in the structure's order.", "The formation energy is relative to bcc Rb, bcc Li, O₂ molecules and trigonal Se.", "Our list of phases has no other structure of this formula, so none was compared."], "caution": "Some of these results are doubtful; see the notes after them.", "values": {"formation_energy_eV_per_atom": -1.292, "energy_above_hull_meV_per_atom": 34, "cohesive_energy_eV_per_atom": 2.87, "band_gap_eV": 1.1, "gap_is_direct": true, "least_direct_gap_eV": 1.1, "density_g_per_cm3": 3.3, "volume_Å3_per_atom": 30.5, "magnetic_order": "none", "dimensions_of_bonding": 3, "is_polar": false, "nearest_neighbours_Å": {"Li–O": 1.76, "Rb–O": 2.77, "Rb–Se": 3.58}, "neighbours": {"Rb1": "2 O at 2.88 Å (180° apart), 8 Rb at 3.58 Å and 4 Se at 3.84 Å [RbO₂Se₄ octahedron]", "Rb2": "2 O at 2.77 Å (157° apart), 2 Li at 3.57 Å, 2 Rb at 3.58 Å and 2 Se at 3.58 Å", "Li": "2 O at 1.76 Å (180° apart)", "O": "1 Li at 1.76 Å and 5 Rb (4 at 2.77 and 1 at 2.88 Å) [OLiRb₅ octahedron, angles 79 to 101°]", "Se": "12 Rb (8 at 3.58 and 4 at 3.84 Å) [SeRb₁₂ cuboctahedron]"}, "lowest_mixture_of_other_formulas": [{"formula": "Rb6OSe2", "space_group": "P-3m1", "share_of_atoms": 0.5, "formation_energy_eV_per_atom": -1.233, "structure_is_by_analogy": true}, {"formula": "RbLiO", "space_group": "Cmce", "share_of_atoms": 0.333, "formation_energy_eV_per_atom": -1.569, "structure_is_by_analogy": true}, {"formula": "Rb2O", "space_group": "Fm-3m", "share_of_atoms": 0.167, "formation_energy_eV_per_atom": -1.123, "structure_is_from": "the Materials Project"}], "energy_above_that_mixture_meV_per_atom": 34}, "structure": {"cell": {"a": 5.435, "c": 9.293}, "sites": [["Rb", "1a", 0, 0, 0], ["Rb", "4i", 0, 0.5, 0.2508], ["Li", "1b", 0, 0, 0.5], ["O", "2g", 0, 0, 0.3101], ["Se", "1c", 0.5, 0.5, 0]], "relaxed_in": "r²SCAN+rVV10", "before_relaxation": {"source": "a calculated one from the Alexandria database", "space_group": "P4/mmm", "cell": {"a": 5.554, "c": 9.455}, "sites": [["Rb", "1a", 0, 0, 0], ["Rb", "4i", 0, 0.5, 0.2528], ["Li", "1b", 0, 0, 0.5], ["O", "2g", 0, 0, 0.3098], ["Se", "1c", 0.5, 0.5, 0]]}}, "notes_on_the_results": {"notes": ["The RbLiO in the mixture lies 6 meV per atom below a measured form, which is in space group Pnma (COD 1539138).", "No moments survive from a start with parallel spins.", "The band gap is direct, at Γ. The valence bands are as high at Z, to within 0.01 eV.", "At its size, the gap in r²SCAN+rVV10 is typically 20 to 40% too narrow, by our tests, and can be under half the real one."], "on_the_method": {"known_error": "On compounds with a large volume per atom in our tests, it missed measured formation enthalpies by 0.06 eV per atom and volumes by 1.7% on average. Its competing phases and elements may have used any of our builds. Put on one zero, their energies agreed within 0.13 meV per atom in nine of ten, but about one magnetic run in fifty ended in another state."}}, "run_times": {"relaxation_and_ground_state": ["The learned potential PET-MAD, first guess at the structure, which DFT may not use (9 atoms): 9 s on 4 vCPUs (AMD EPYC).", "r²SCAN+rVV10 single point, 2 runs (9 atoms): 8 s (150 k-points) and 9 s (36 k-points, spin-polarised) on 4 vCPUs (AMD EPYC).", "r²SCAN+rVV10 relaxation (9 atoms, 36 k-points, 5 steps): 9 s on 4 vCPUs (AMD EPYC).", "r²SCAN+rVV10 single point with band energies, 2 runs (9 atoms, 36 k-points): 7 s (bands at 13 k-points) and 11 s (bands at 44 k-points) on 4 vCPUs (AMD EPYC).", "Together these used 3.5 vCPU-minutes."]}}